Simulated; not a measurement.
{"molecule": "BH(NMe3)", "what": "How hydrido(trimethylamine)boron ionises, takes up an electron and breaks into ions, in the gas", "formula": "C3H10BN", "ligands": {"NMe3": "trimethylamine"}, "about": "Each species is calculated as one molecule in vacuum, in its lowest form found. Molecules are chosen to fill series, and some have never been made.", "series": ["The ions of MH(NMe3), in the gas", "The ions of B(NMe3)X, in the gas", "The ions of BHL (L neutral), in the gas", "The ions of BHₙ(NMe3), in the gas", "Ions by the loss of H from MH(NMe3), in the gas", "Ions by the loss of X from B(NMe3)X, in the gas", "Ions by the loss of H from BHL (L neutral), in the gas", "Ions by the loss of H from BHₙ(NMe3), in the gas", "Ions by the loss of NMe3 from MH(NMe3), in the gas", "Ions by the loss of NMe3 from B(NMe3)X, in the gas", "Ions by the loss of L from BHL (L neutral), in the gas", "Ions by the loss of NMe3 from BHₙ(NMe3), in the gas"], "method": {"program": "PySCF 2.15.1, with density fitting. Our own code converges most of its orbitals, by direct minimisation, moves the atoms, and does some of its sums in a faster order.", "structures": "Relaxed in ωB97X-D3(BJ) and def2-TZVP (def2-SVP on C and H past 12 atoms), with core potentials beyond Kr, and with diffuse s and p functions for an anion. Differences of its forces gave the harmonic vibrations. Hirshfeld's charges and spins rest on spherical, spin-restricted Hartree–Fock atoms in their ground configurations, with fractional fillings.", "search": "A neutral's shapes, conformers and spins were searched with the learned potential OrbMol-v2, and then with DFT. Each ion was relaxed in its likely spins, first in def2-SVP, from the neutral's structure, from forms that the potential proposed and, with up to 8 atoms, from stretched and bent ones. It's the lowest form that any start reached, even if its bonds changed. Other isomers weren't searched for, and may lie lower.", "energies": "Differences of single points on those structures, with all electrons and scalar relativity (X2C), in x2c-TZVPPall with diffuse s, p and d functions (on H, x2c-TZVPall with a diffuse s). Each electronic state is the lowest found in ωB97X-D3(BJ), and the other methods start from it. Open shells are unrestricted, and so is a singlet where that was found to lower it. The main method is ωB97M-V, whose VV10 term is added after convergence, and B2GP-PLYP is a double hybrid. Each species has the spin that is lowest in ωB97M-V, unless all three other functionals put another lower. PBE0, and r²SCAN more so, tend to spread a hole or an extra electron too widely, which makes such ions too stable. An anion counts only if it holds its electron, in ωB97M-V and at its own structure, since the energy of one that doesn't depends on the basis.", "CCSD(T)": "On BHandHLYP's determinant of the same state, in x2c-QZVPPall with diffuse s to f functions (on H, x2c-TZVPPall with diffuse s and p). The empty orbitals are cut to the natural ones with fillings over about 10⁻⁴, and MP2 adds the rest. The valence is correlated, with the outer core of groups 1 to 12 and the filled d shell of groups 13 and 14. It isn't extrapolated to a complete basis.", "shared_terms": "Every method's value includes the same spin–orbit shift, from two-component X2C with Boettger's screening, in a split-valence basis, with 30% exact and 70% non-collinear Slater exchange, whose spin part is scaled where a transition metal's spin would otherwise change. In tests that scaling itself lowered a state by up to 0.14 eV (2% of an ionisation energy), and which states had it isn't recorded. The shift can also miss much of a degenerate level's lowering, which matters most in small radicals of heavy metals. Adiabatic values and thresholds are for 0 K, with the same unscaled zero-point energies. Vertical ones have none. An affinity is positive where the anion lies below the neutral.", "neutrals_whose_search_was_refined_in_PBE0-D3(BJ)_in_dft": ["BH", "NMe3"]}, "checks_against_measurements": ["On 58 measured vertical ionisation energies of main-group molecules (all closed-shell, and mostly halides, hydrides and organics), ωB97M-V is off by a mean of 0.14 eV (1.3%), which passes the limit of 3% that was set beforehand, as do its trends. It had no case like this one, so this counts as unchecked.", "On 34 measured adiabatic ionisation energies of main-group molecules (mostly small hydrides, halides and alkyls, and none of Ga, In, Sn or Zn), ωB97M-V is off by a mean of 0.16 eV (1.6%), which passes the limit of 3% that was set beforehand, as do its trends. It had no case like this one, so this counts as unchecked.", "On 16 measured thresholds of dissociative ionisation (of halomethanes, three hydrides and three carbonyls), ωB97M-V is off by a mean of 0.25 eV (2.1%), which passes the limit of 3% that was set beforehand, as do its trends. It had no case like this one, so this counts as unchecked.", "Vertical affinities and the other thresholds have no check of their own."], "check_of_the_search": "120 of these molecules, of up to 25 atoms, were drawn at random and calculated again from other starts, with twice the search. Of 63 main-group ones, 59 kept their ionisation energies and adiabatic affinity within 0.05 eV (about 0.5% of an ionisation energy), and in 1 a value changed by over 0.2 eV or only one search found the ion. Of 57 with a transition metal, 54 kept their ionisation energies and adiabatic affinity within 0.05 eV (about 0.5% of an ionisation energy), and in none a value changed by over 0.2 eV or only one search found the ion.", "check_in_a_second_code": "Psi4 1.11 repeated ωB97M-V's single points for 56 small molecules drawn at random, from its own first guess and with no search for the electronic state. Of 99 adiabatic ionisation energies and affinities, 88 agree within 0.02 eV (about 0.2% of an ionisation energy, or 1% of an affinity), and 9 differ by over 0.1 eV. In 8 of those Psi4's total energies are the higher, as they would be if it stopped in a higher state. The median difference is 0.3 meV. ", "doubts": ["Some of these results are doubtful; see the notes after them."], "ionisation": {"vertical_ionisation_energy": {"eV": {"ωB97M-V": 6.17, "PBE0-D3(BJ)": 5.91, "r²SCAN-D4": 5.84, "B2GP-PLYP-D3(BJ)": 5.95, "CCSD(T)": 6.18}, "agreement": "They agree on its sign, and span 0.34 eV (6% of ωB97M-V's).", "of_which_eV": {"spin–orbit": 0.0}}, "adiabatic_ionisation_energy": {"eV": {"ωB97M-V": 5.71, "PBE0-D3(BJ)": 5.46, "r²SCAN-D4": 5.39, "B2GP-PLYP-D3(BJ)": 5.48, "CCSD(T)": 5.73}, "agreement": "They agree on its sign, and span 0.34 eV (6% of ωB97M-V's).", "of_which_eV": {"zero-point": 0.03, "spin–orbit": 0.0}}, "the_ion's_relaxation_from_the_neutral's_structure_in_ωB97M-V_eV": -0.49, "the_orbital_that_is_emptied_in_ωB97M-V": {"percent_on": {"B 2p": 54, "B 2s": 31, "H 1s": 5, "beyond the free atoms' filled and partly filled shells": 5}, "rms_radius_Å": 1.5, "without_that_electron_it_is_a": "doublet"}}, "attachment": {"notes": ["At the neutral's structure, BH(NMe3)⁻ isn't bound in these calculations, so no vertical affinity is given.", "No form of BH(NMe3)⁻ was found that holds its electron and lies less than 1 eV above BH(NMe3), in ωB97X-D3(BJ) and without zero-point energy.", "With its dipole of 6.3 D in ωB97M-V, the neutral probably does hold an electron at its own structure, in a diffuse orbital, by up to a few tenths of an eV."]}, "breaking": {"a_threshold_is": "The least energy that an electron has to bring, for two parts at rest in their lowest forms. An ion can appear later than that, since no barrier or rate of breaking is calculated, and attachment happens only at the molecule's resonances, which aren't calculated either. A negative threshold means that the step gives out energy. To break a bond into neutrals or an ion pair, an electron usually has to excite the molecule first, which can take several eV more than the energy given. Only the breaks that are listed were calculated, and another, such as one within a ligand or the loss of H2 or HX, may need less.", "breaks": [{"parts": [{"species": "B(NMe3)", "name": "(trimethylamine)boron", "spins": {"B(NMe3)": "doublet", "B(NMe3)⁺": "singlet"}, "in_ωB97M-V_eV": {"adiabatic ionisation energy": 5.05}, "notes": ["The lowest form found of B(NMe3)⁻ doesn't hold its electron in ωB97M-V."]}, {"species": "H", "name": "hydrogen atom", "spins": {"H": "doublet", "H⁺": "singlet", "H⁻": "singlet"}, "in_ωB97M-V_eV": {"adiabatic ionisation energy": 13.45, "adiabatic electron affinity": 0.76}}], "thresholds": [{"bond dissociation energy at 0 K": "BH(NMe3) → B(NMe3) + H", "eV": {"ωB97M-V": 3.69, "PBE0-D3(BJ)": 3.46, "r²SCAN-D4": 3.45, "B2GP-PLYP-D3(BJ)": 3.56, "CCSD(T)": 3.64}, "agreement": "They agree on its sign, and span 0.24 eV (7% of ωB97M-V's).", "of_which_eV": {"zero-point": -0.26, "spin–orbit": 0.0}}, {"dissociative ionisation": "e⁻ + BH(NMe3) → B(NMe3)⁺ + H + 2 e⁻", "eV": {"ωB97M-V": 8.74, "PBE0-D3(BJ)": 8.81, "r²SCAN-D4": 8.9, "B2GP-PLYP-D3(BJ)": 8.72, "CCSD(T)": 8.75}, "agreement": "They agree on its sign, and span 0.18 eV (2% of ωB97M-V's).", "of_which_eV": {"zero-point": -0.25, "spin–orbit": 0.0}, "dissociation_energy_of_BH(NMe3)⁺_into_these_in_ωB97M-V_eV": 3.04}, {"dissociative ionisation": "e⁻ + BH(NMe3) → B(NMe3) + H⁺ + 2 e⁻", "eV": {"ωB97M-V": 17.15, "PBE0-D3(BJ)": 17.1, "r²SCAN-D4": 17.06, "B2GP-PLYP-D3(BJ)": 17.14, "CCSD(T)": 17.24}, "agreement": "They agree on its sign, and span 0.18 eV (1% of ωB97M-V's).", "of_which_eV": {"zero-point": -0.26, "spin–orbit": 0.0}, "dissociation_energy_of_BH(NMe3)⁺_into_these_in_ωB97M-V_eV": 11.44}, {"dissociative attachment": "e⁻ + BH(NMe3) → B(NMe3) + H⁻", "eV": {"ωB97M-V": 2.93, "PBE0-D3(BJ)": 2.88, "r²SCAN-D4": 2.77, "B2GP-PLYP-D3(BJ)": 3.06, "CCSD(T)": 2.92}, "agreement": "They agree on its sign, and span 0.29 eV (10% of ωB97M-V's).", "of_which_eV": {"zero-point": -0.26, "spin–orbit": 0.0}}, {"ion pair": "e⁻ + BH(NMe3) → B(NMe3)⁺ + H⁻ + e⁻", "eV": {"ωB97M-V": 7.98, "PBE0-D3(BJ)": 8.22, "r²SCAN-D4": 8.22, "B2GP-PLYP-D3(BJ)": 8.21, "CCSD(T)": 8.03}, "agreement": "They agree on its sign, and span 0.24 eV (3% of ωB97M-V's).", "of_which_eV": {"zero-point": -0.25, "spin–orbit": 0.0}}]}, {"parts": [{"species": "BH", "name": "boron monohydride", "spins": {"BH": "singlet", "BH⁺": "doublet", "BH⁻": "doublet"}, "in_ωB97M-V_eV": {"adiabatic ionisation energy": 9.74, "adiabatic electron affinity": 0.14}}, {"species": "NMe3", "name": "trimethylamine", "spins": {"NMe3": "singlet", "NMe3⁺": "doublet"}, "in_ωB97M-V_eV": {"adiabatic ionisation energy": 7.72}, "notes": ["No form of NMe3⁻ was found that holds its electron and lies less than 1 eV above NMe3, in ωB97X-D3(BJ) and without zero-point energy."]}], "thresholds": [{"bond dissociation energy at 0 K": "BH(NMe3) → BH + NMe3", "eV": {"ωB97M-V": 1.05, "PBE0-D3(BJ)": 1.2, "r²SCAN-D4": 1.27, "B2GP-PLYP-D3(BJ)": 1.07, "CCSD(T)": 1.05}, "agreement": "They agree on its sign, and span 0.22 eV (21% of ωB97M-V's).", "of_which_eV": {"zero-point": -0.19, "spin–orbit": 0.0}}, {"dissociative ionisation": "e⁻ + BH(NMe3) → BH⁺ + NMe3 + 2 e⁻", "eV": {"ωB97M-V": 10.8, "PBE0-D3(BJ)": 10.73, "r²SCAN-D4": 10.63, "B2GP-PLYP-D3(BJ)": 10.59, "CCSD(T)": 10.84}, "agreement": "They agree on its sign, and span 0.25 eV (2% of ωB97M-V's).", "of_which_eV": {"zero-point": -0.18, "spin–orbit": 0.0}, "dissociation_energy_of_BH(NMe3)⁺_into_these_in_ωB97M-V_eV": 5.09}, {"dissociative ionisation": "e⁻ + BH(NMe3) → BH + NMe3⁺ + 2 e⁻", "eV": {"ωB97M-V": 8.78, "PBE0-D3(BJ)": 8.76, "r²SCAN-D4": 8.73, "B2GP-PLYP-D3(BJ)": 8.77, "CCSD(T)": 8.87}, "agreement": "They agree on its sign, and span 0.14 eV (2% of ωB97M-V's).", "of_which_eV": {"zero-point": -0.23, "spin–orbit": 0.0}, "dissociation_energy_of_BH(NMe3)⁺_into_these_in_ωB97M-V_eV": 3.07}, {"dissociative attachment": "e⁻ + BH(NMe3) → BH⁻ + NMe3", "eV": {"ωB97M-V": 0.92, "PBE0-D3(BJ)": 0.82, "r²SCAN-D4": 0.74, "B2GP-PLYP-D3(BJ)": 0.93, "CCSD(T)": 0.95}, "agreement": "They agree on its sign, and span 0.21 eV (23% of ωB97M-V's).", "of_which_eV": {"zero-point": -0.2, "spin–orbit": 0.0}}, {"ion pair": "e⁻ + BH(NMe3) → BH⁻ + NMe3⁺ + e⁻", "eV": {"ωB97M-V": 8.64, "PBE0-D3(BJ)": 8.38, "r²SCAN-D4": 8.21, "B2GP-PLYP-D3(BJ)": 8.63, "CCSD(T)": 8.77}, "agreement": "They agree on its sign, and span 0.56 eV (6% of ωB97M-V's).", "of_which_eV": {"zero-point": -0.25, "spin–orbit": 0.0}}]}], "notes": ["In ωB97M-V the lowest dissociative ionisation here is e⁻ + BH(NMe3) → B(NMe3)⁺ + H + 2 e⁻, at 8.74 eV. Another is lower in PBE0-D3(BJ) and r²SCAN-D4.", "In ωB97M-V the lowest dissociative attachment here is e⁻ + BH(NMe3) → BH⁻ + NMe3, at 0.92 eV. It's the lowest in the other methods too."]}, "structures": [{"species": "BH(NMe3)", "spin": "singlet", "spins_relaxed": ["singlet", "triplet"], "electronic_energies_of_other_low_spins_over_this_one_eV": {"triplet": {"ωB97M-V": 0.45, "PBE0-D3(BJ)": 0.0, "r²SCAN-D4": -0.16, "B2GP-PLYP-D3(BJ)": 0.23}}, "starts_relaxed": {"by the learned potential": 82, "by DFT": 2}, "in_ωB97X-D3(BJ)": {"parts": [{"part": "B", "count": 1, "Hirshfeld_charge_e": -0.27}, {"part": "H", "count": 1, "distances_Å": {"B–H": 1.236}, "Hirshfeld_charge_e": -0.11}, {"part": "NMe3", "count": 1, "distances_Å": {"B–N": 1.658}, "Hirshfeld_charge_e": 0.38}], "angles_degrees": {"H–B–N": [99]}, "zero_point_energy_eV": 3.629, "atoms_Å": "B 0.000 0.000 0.000; H -0.954 -0.779 -0.098; C 2.464 -0.403 0.628; N 1.168 -1.094 0.433; C 1.288 -2.085 -0.659; C 0.747 -1.736 1.697; H 3.245 -1.128 0.915; H 2.338 0.360 1.406; H 2.731 0.106 -0.305; H 2.146 -2.753 -0.484; H 0.360 -2.665 -0.721; H 1.436 -1.541 -1.604; H 1.553 -2.373 2.095; H -0.154 -2.334 1.514; H 0.512 -0.945 2.425"}}, {"species": "BH(NMe3)⁺", "spin": "doublet", "⟨S²⟩_in_ωB97M-V": 0.75, "starts_relaxed": {"by the learned potential": 20, "by DFT": 2}, "in_ωB97X-D3(BJ)": {"parts": [{"part": "B", "count": 1, "Hirshfeld_charge_e": 0.26, "Hirshfeld_spin": 0.79}, {"part": "H", "count": 1, "distances_Å": {"B–H": 1.192}, "Hirshfeld_charge_e": -0.01, "Hirshfeld_spin": 0.07}, {"part": "NMe3", "count": 1, "distances_Å": {"B–N": 1.514}, "Hirshfeld_charge_e": 0.75, "Hirshfeld_spin": 0.14}], "angles_degrees": {"H–B–N": [121]}, "zero_point_energy_eV": 3.656, "atoms_Å": "B 0.000 0.000 0.000; H -1.115 -0.222 -0.360; C -0.220 1.230 2.021; N 0.375 1.322 0.634; C -0.249 2.465 -0.122; C 1.864 1.508 0.726; H 0.210 0.362 2.541; H -1.310 1.130 1.943; H 0.037 2.150 2.562; H 0.149 2.475 -1.146; H 0.013 3.403 0.386; H -1.338 2.333 -0.142; H 2.281 1.538 -0.288; H 2.295 0.664 1.278; H 2.070 2.453 1.247"}}], "notes_on_the_results": {"doubts": ["The methods disagree on the spin of BH(NMe3): the triplet is lower in r²SCAN-D4, by up to 0.16 eV. The relaxed BH(NMe3) is taken as the singlet in every method."]}, "run_times": ["search over shapes, conformers and spins, with the learned potential OrbMol-v2, 2 runs (14 to 15 atoms): 57 to 78 s each on 4 vCPUs (AMD EPYC).", "ωB97X-D3(BJ) relaxations of a neutral species, with its vibrations, and its single points in four functionals and with spin–orbit coupling, and its ions at that structure, its Hartree–Fock orbitals and its dipole in small fields, in PySCF, 5 runs (1 to 15 atoms): 6 to 926 s each on 4 vCPUs (AMD EPYC).", "CCSD(T) in a quadruple-zeta basis, in PySCF, 8 runs (13 to 15 atoms): 91 to 793 s each on 8 vCPUs (AMD EPYC, Intel Xeon).", "search over the ions' shapes, conformers and spins, with the learned potential OrbMol-v2, 3 runs (13 to 15 atoms): 37 to 43 s each on 4 vCPUs (AMD EPYC).", "ωB97X-D3(BJ) relaxations of a cation, with its vibrations, and its single points in four functionals and with spin–orbit coupling, in PySCF, 5 runs (1 to 15 atoms): 4 to 534 s each on 4 vCPUs (AMD EPYC).", "ωB97X-D3(BJ) relaxations of an anion, in PySCF, 3 runs (13 to 15 atoms): 129 to 507 s each on 4 vCPUs (AMD EPYC).", "CCSD(T) in a quadruple-zeta basis, in PySCF, 6 runs (1 to 2 atoms): 4 to 7 s each on 4 vCPUs (AMD EPYC).", "ωB97X-D3(BJ) relaxations of an anion, with its vibrations, and its single points in four functionals and with spin–orbit coupling, in PySCF, 2 runs (1 to 2 atoms): 4 to 23 s each on 4 vCPUs (AMD EPYC).", "a repeat of a neutral's Hartree–Fock orbitals, in PySCF (15 atoms): 9 s on 16 vCPUs (AMD EPYC)."]}